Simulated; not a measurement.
{"formula": "NdFe4B4", "space_group": "P4_2/n", "property": "Bader charges", "method": {"name": "r²SCAN, with Bader's analysis of the density", "program": "our DFT code", "known_error": "In our tests on ten compounds of lanthanides with 4f in the core, our DFT code's charge on the lanthanide was 0.03 to 0.08 e higher than VASP's, and no other element's differed by more."}, "notes": ["A Bader charge is not an oxidation state: in a salt it's usually smaller, and in an alloy it also counts how the atoms share the space.", "Our own script averages the atoms' charges, and gives any maximum of the density on a bond between two like atoms of a non-metal or metalloid to those atoms.", "Electrons between the atoms, as in an electride, count as an atom's unless the density has a maximum there.", "The remaining notes are on the crystal's structure and ground state.", "Nd is calculated as trivalent, with its 4f electrons held in the core, so their moment and levels are left out. Its PAW file is pslibrary's, regenerated with an added f projector that was set by agreement with VASP.", "r²SCAN puts the magnetic metals Cr, Fe and Co too low in energy beside many of their compounds, so one that has been made can seem unstable, most of all where that element is among its competing phases.", "r²SCAN can give a metal moments that are too large, or that the real one lacks, and can choose the wrong order."], "structure": {"origin_choice": 2, "cell": {"a": 7.112, "c": 3.865}, "sites": [["Nd", "2a", 0.25, 0.25, 0.25], ["Fe", "8g", 0.1154, 0.6332, 0.1352], ["B", "8g", 0.0508, 0.9175, 0.1392]], "relaxed_in": "r²SCAN", "starting_structure": "a calculated one from the Materials Project"}, "values": {"mean_charges_e": {"Nd": 1.61, "Fe": 0.28, "B": -0.68}, "mean_basin_volumes_Å3": {"Nd": 17.4, "Fe": 10.4, "B": 9.7}}, "ground_state": {"method": "r²SCAN", "program": "our DFT code", "energy_above_hull_meV_per_atom": 87, "magnetic_order_without_4f_moments": "antiferromagnetic"}, "notes_on_the_results": {"notes": ["The remaining notes are on the crystal's structure and ground state.", "Such an estimate is often off by about 30 meV per atom. The estimate rests on a structure that a learned potential relaxed, and DFT didn't."]}, "run_times": {"this_property": ["Our DFT code, r²SCAN single point with Bader charges (36 atoms, 256 k-points, spin-polarised): 95 s on 16 vCPUs (AMD EPYC)."]}}